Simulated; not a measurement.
{"formula": "ZrIr", "space_group": "Cmcm", "property": "Raman spectrum", "method": {"name": "harmonic modes at Γ, from force constants by perturbation theory in r²SCAN", "program": "The DFT code, with our own scripts for the modes and their symmetries", "known_error": "In our tests on 8 metals, half of 23 measured Raman lines were met within 2.1%, but three were 13 to 15% off."}, "notes": ["The lines' areas aren't calculated.", "The k-points can move a metal's low modes far: in our tests a denser mesh raised one by half in one metal, and made a large imaginary one real in another.", "The values leave out spin–orbit coupling."], "caution": "Some of these results are doubtful; see the notes after them.", "structure": {"cell": {"a": 3.412, "b": 19.725, "c": 4.35}, "sites": [["Zr", "4c", 0, 0.0611, 0.25], ["Zr", "4c", 0, 0.8049, 0.25], ["Ir", "4c", 0, 0.4435, 0.25], ["Ir", "4c", 0, 0.6679, 0.25]], "relaxed_in": "r²SCAN", "starting_structure": "a calculated one from the Materials Project"}, "values": {"lines_allowed_by_symmetry": 12, "strongest_line_cm-1": null, "strongest_line_percent_of_area": null, "strongest_line_efficiency_1e-9_per_cm_per_sr": null, "total_efficiency_1e-9_per_cm_per_sr": null, "lines": [{"frequency_cm-1": 65, "symmetry": "B1g", "kinetic_energy_and_motion": "Ir 76%, Zr 24%"}, {"frequency_cm-1": 74, "symmetry": "B3g", "kinetic_energy_and_motion": "Ir 91%"}, {"frequency_cm-1": 106, "symmetry": "B1g", "kinetic_energy_and_motion": "Ir 99%"}, {"frequency_cm-1": 113, "symmetry": "B3g", "kinetic_energy_and_motion": "Ir 86%"}, {"frequency_cm-1": 121, "symmetry": "Ag", "kinetic_energy_and_motion": "Ir 100%"}, {"frequency_cm-1": 132, "symmetry": "Ag", "kinetic_energy_and_motion": "Ir 91%"}, {"frequency_cm-1": 132, "symmetry": "B1g", "kinetic_energy_and_motion": "Zr 89%"}, {"frequency_cm-1": 169, "symmetry": "B1g", "kinetic_energy_and_motion": "Zr 86%"}, {"frequency_cm-1": 171, "symmetry": "B3g", "kinetic_energy_and_motion": "Zr 92%"}, {"frequency_cm-1": 185, "symmetry": "Ag", "kinetic_energy_and_motion": "Zr 98%"}, {"frequency_cm-1": 204, "symmetry": "B3g", "kinetic_energy_and_motion": "Zr 85%, Ir 15%"}, {"frequency_cm-1": 237, "symmetry": "Ag", "kinetic_energy_and_motion": "Zr 92%"}], "optical_modes_by_where_symmetry_allows_them": {"Raman": "4Ag + 4B1g + 4B3g", "infrared": "3B1u + 3B2u + 3B3u"}}, "ground_state": {"method": "r²SCAN", "program": "dft", "energy_above_hull_meV_per_atom": 0, "magnetic_order": "none"}, "notes_on_the_results": {"notes": ["In r²SCAN the crystal has no gap, so any laser would be in resonance.", "A separate calculation of its harmonic spectrum, by frozen waves, found no imaginary mode at its own wavevectors."]}, "run_times": {"this_property": ["r²SCAN DFPT Γ-point phonons with their ground state (8 atoms, 640 k-points): 8.9 min on 16 vCPUs (AMD EPYC)."]}}